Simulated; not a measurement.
{"formula": "Mg2CdZnS4", "space_group": "I-42m", "property": "point defect", "of": {"defect": "Mg vacancy"}, "method": {"name": "r²SCAN supercell at one k-point, searched from several starting structures in PBEsol, corrected for its size, and set against HSE06's band edges", "program": "VASP 6.6.1, with our DFT code for the band edges and the permittivity, and pydefect 0.10.1 for the correction", "known_error": "This sort of defect wasn't checked systematically, but donors' levels deeper than 0.1 eV were 0.4 eV from measured ones on average, and anion vacancies' 0.6 eV, and localised holes were up to 0.8 eV too deep; formation energies were 0.5 eV off for Schottky and Frenkel pairs, nearly all in halides, and a like calculation of neutral oxygen vacancies was 0.8 eV off."}, "notes": ["Charges from +4 to −2 were calculated, in a supercell of 48 atoms whose images lie 10.6 Å apart. There, at one mean-value k-point, away from Γ, VASP relaxed 43 defect structures with PBEsol, and then, with r²SCAN, the best at each charge that the defect held. A relaxation stops, often at its first step in the second functional, once it is predicted to gain under 4 meV more in the first or 8 meV in the second, and that gain is counted. One that runs out of steps may have up to 50 meV left. The size correction (after Kumagai and Oba) uses a static permittivity of 7.4 to 7.5 by axis.", "The remaining notes are on the crystal's structure and ground state.", "The gap in r²SCAN is typically 20 to 30% too narrow, by our tests."], "caution": "Some of these results are doubtful; see the notes after them.", "structure": {"cell": {"a": 5.669, "c": 11.184}, "sites": [["Mg", "4d", 0, 0.5, 0.25], ["Cd", "2a", 0, 0, 0], ["Zn", "2b", 0, 0, 0.5], ["S", "8i", 0.2348, 0.2348, 0.3748]], "relaxed_in": "r²SCAN", "starting_structure": "a calculated one from the Alexandria database"}, "values": {"host_band_gap_eV": 3.46, "stable_charges": [4, 3, 2, 0, -1, -2], "transition_levels": [{"charges": "+4/+3", "above_valence_band_eV": 0.01, "below_conduction_band_eV": 3.45}, {"charges": "+3/+2", "above_valence_band_eV": 0.07, "below_conduction_band_eV": 3.39}, {"charges": "+2/0", "above_valence_band_eV": 0.95, "below_conduction_band_eV": 2.51}, {"charges": "0/-1", "above_valence_band_eV": null, "below_conduction_band_eV": null}, {"charges": "-1/-2", "above_valence_band_eV": 1.92, "below_conduction_band_eV": 1.54, "kind": "hole localised at the defect"}], "formation_energy_with_fermi_level_at_valence_band_top_eV": {"+4": 0.69, "+3": 0.7, "+2": 0.77, "+1": 1.96, "0": 2.67, "-1": 3.74, "-2": 5.66}, "formation_energy_with_fermi_level_in_mid_gap_eV": 2.01, "growth_for_these_energies": {"favours_the_defect": "most", "chemical_potentials_from_elements_at_0_K_eV": {"Mg": -3.35}, "in_equilibrium_with": ["the phases into which the crystal would decompose, in its place", "elemental S", "solid MgS from the Materials Project"]}, "opposite_growth": {"chemical_potentials_from_elements_at_0_K_eV": {"Mg": -1.74}, "in_equilibrium_with": ["the phases into which the crystal would decompose, in its place", "elemental Cd", "solid CdS from the Materials Project", "solid MgS from the Materials Project"], "adds_to_formation_energy_eV": 1.62}, "unpaired_electrons": {"+4": 0, "+3": 1, "+2": 0, "0": 0, "-1": 1, "-2": 0}, "capture_of_a_carrier": {"charge_before": -1, "captures": "electron", "zero_phonon_line_eV": 1.54, "relaxation_energy_eV": 0.61, "mean_phonon_energy_meV": 27, "huang_rhys_factor": 22.8, "classical_barrier_to_nonradiative_capture_eV": 0.35, "emission_peak_if_radiative_eV": 0.93, "emission_width_at_300_K_eV": 0.44}}, "ground_state": {"method": "r²SCAN", "program": "our DFT code", "energy_above_hull_meV_per_atom": 22, "magnetic_order": "none"}, "notes_on_the_results": {"notes": ["Aligned by the mean electrostatic potential, HSE06's valence-band top lies 0.44 eV below r²SCAN's, and its conduction-band bottom 0.12 eV above r²SCAN's, whose gap is 2.90 eV with the supercell's settings. Unless it is said below, a deep level stays put while those edges move, so its depth changes by that edge's shift.", "The level (+2/0) takes more than one electron at once (negative U), and there the charge +1 lies 0.24 eV higher. The level (0/−1) isn't settled, since if the localised hole comes out too deep, it comes out too near the valence band. The crossing (0/−2) doesn't depend on that, and lies 1.50 eV above the valence-band top. At the level (−1/−2) the hole is localised on a single S (one with 1 Cd, 1 Mg and 1 Zn neighbours). Its energy is taken from the orbital that it empties, in the distorted cell with that orbital filled, since r²SCAN would spread it out, and moves with the valence-band top from r²SCAN to HSE06.", "At a charge of −2, its 4 nearest S (at first 2.45 Å away) move about 0.05 Å inwards. At a charge of 0, one S atom nearby moves 1.4 Å towards the site, and then has 1 S at 2.12 Å and 1 Mg at 2.58 Å. At a charge of +2, one S atom nearby moves 2.3 Å, into the empty site, and then has 2 S at 2.10 Å. At a charge of +3, with one unpaired electron and 82% of the atoms' spin on two S, one S atom nearby moves 2.5 Å, into the empty site, and then has 2 S at 2.08 Å. At a charge of +4, one S atom nearby moves 2.2 Å, into the empty site, and then has 2 S at 2.00 to 2.10 Å, while one other S atom moves 2.0 Å towards the site, and 4 atoms have between them formed 3 S–S bonds of 2.00 to 2.11 Å. At a charge of −1 the defect has the localised hole. 74% of its orbital is on one S. The S's bond to Zn, of 2.27 Å, lengthens by 0.10 Å, its bond to Mg, of 2.38 Å, lengthens by 0.11 Å, and its bond to Cd, of 2.47 Å, lengthens by 0.12 Å. The S moves 0.31 Å relative to those neighbours.", "These energies put the crystal 22 meV per atom above its competing phases of other formulas, which is within the functional's error, so it is taken as level with them, which narrows the chemical potentials' range or fixes them.", "At a charge of −1 the defect can capture an electron from the conduction-band bottom, which frees 1.54 eV. The atoms then move, by 4.0 amu^½ Å in mass-weighted distance, and give 0.61 eV to phonons, so the emission peaks at 0.93 eV. Of that relaxation, 0.20 eV is the correction for the cell's size, mostly for the ions' polarisation beyond it. The motion and its forces are only those within the cell. By the forces that set off that motion, the phonons' mean energy is 27 meV, and so the Huang–Rhys factor is 23. That makes the band 0.30 eV wide at half its height in the cold, and 0.44 eV at 300 K. The two states' parabolas cross 0.35 eV up, which is the classical barrier to capture without light. Any error in HSE06's gap passes into these energies. Stiff modes rule the phonons' mean energy, so the Huang–Rhys factor is a lower bound. In our tests in GaN, this method's emission peaks were 0.15 to 0.9 eV too low.", "At a charge of 0 or above, the vacancy's holes can bond the anions around it in many ways. So further starting structures brought those anions together, or moved one towards the empty site. The most promising new structures, if any, were also relaxed in r²SCAN, and count where it finds them clearly lower. A still lower one isn't ruled out. That near the valence-band top, and at so high a charge, (+4/+3) and (+3/+2) may not lie in the gap at all, given the error of the correction for the cell's size.", "These numbers aren't settled, and are only for information. Counted from the valence-band top, the runs put the level (0/−1) at 1.07 eV.", "With the Fermi level less than 0.63 eV below the conduction-band bottom its energy is below zero, so it would form until it had pushed the Fermi level back.", "The size correction reaches 3.0 eV, so the energy at a charge of +4 and +3 is less sure. The level (+4/+3) lies inside r²SCAN's own valence band, and would leave the gap if it moved with that edge to HSE06's. The level (+3/+2) lies inside r²SCAN's own valence band, and would leave the gap if it moved with that edge to HSE06's. The charge +3 is stable by only 0.03 eV, which is within this method's error, so it may not be stable at all. Only the nearest neighbours are listed, so longer bonds may be left out. HSE06 often makes so wide a gap too narrow, by a few tenths of an eV or, in the widest, by over 2 eV, so levels may lie further from one edge or both than is given, and one just inside the true gap may be missed. The edges' error also passes into the formation energies of charged states, and of those with a shallow or localised carrier."]}, "run_times": {"this_property": ["Our DFT code, r²SCAN single point (8 atoms, 75 k-points): 8 s on 4 vCPUs (AMD EPYC).", "Our DFT code, HSE06 single point (8 atoms, 75 k-points): 28 s on 16 vCPUs (AMD EPYC).", "Our DFT code, r²SCAN single point with band energies (8 atoms, 5×5×5 k-mesh, bands at 4 k-points): 10 s on 4 vCPUs (AMD EPYC).", "Our DFT code, r²SCAN DFPT Γ-point phonons, permittivity and Born charges with their ground state (8 atoms, 75 k-points, further k-points of its own for the field's response): 15 s on 16 vCPUs (AMD EPYC).", "pydefect, finite-size charge corrections, 45 runs: 2 to 7 s each on 4 vCPUs, summing to 1.9 min.", "Its runs, timed or not, include those on the perfect crystal, and any on an element, but not those behind its hull of competing phases."]}}